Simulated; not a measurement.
{"title": "A matched pair for the selective deposition of HfO₂: HfCpCl₃, with AcOH as the inhibitor, on Cu(111) and on SiO₂", "precursor": "HfCpCl₃ [trichloro(cyclopentadienyl)hafnium]", "inhibitor": "AcOH [acetic acid]", "co-reactant": "H₂O [water]", "series": ["Selective deposition: each precursor, after AcOH [acetic acid], on two surfaces. The first is bare Cu(111), and the second is amorphous SiO₂ with 4.1 OH per nm²", "Selective deposition: HfCpCl₃ [trichloro(cyclopentadienyl)hafnium], after each inhibitor, on two surfaces. The first is bare Cu(111), and the second is amorphous SiO₂ with 4.1 OH per nm²"], "method": "Plane-wave PAW DFT, on periodic slabs. Learned potentials quenched any glass and proposed the poses and paths, and r²SCAN+rVV10 refined the lowest, so it gives the structures, bond lengths and charges. The other functionals' energies are single points on those structures, with hybrids only where the slab has a gap. A lower pose or path may exist, and only a few sorts of first reaction were searched. On a layer those were up to three sorts at what is left of the surface, and one attack on the inhibitor.", "known_errors": "Such calculations failed our test of whether they predict a measured selectivity. A kinetic rule, which we fixed beforehand, turned their energies into a call of growth on one surface, on the other, or with no selectivity. It was right for 22 of 50 published cases (44%), where always saying “no selectivity” is right for 25. Of the 25 selective cases it got 6 and had 3 backwards, and it called 9 of the other 25 selective. Where all the functionals agreed it was right for 19 of 38. On 24 further cases it got 11, as does that same guess. This tests the slabs, the energies and that rule together, and says nothing of any one energy's accuracy. The simpler comparisons of rates that are given here weren't tested themselves, and neither they nor the methods' agreement should be read as a forecast of whether or where a film grows. Each surface is one small, ideal patch, which is taken to stay as it is. A rate is that of the most reactive site that was found, however scarce, so a face with few such sites can seem as reactive as one with many. Steps, grain boundaries, dirt, later reactions, the precursor's decomposition in the gas and the growth of nuclei are left out, so a ratio of first steps' rates isn't a film's selectivity. This method's transition states missed our check against measurements: r²SCAN+rVV10 put 18 of 19, mostly of small molecules on silicon and metals, lower against the gas than experiments do, and was off by 0.38 eV on average (76% of their mean size, or 3.7 decades in a rate at 250 °C), and rev-vdW-DF2 by 0.30 eV (59%). A second check judged r²SCAN+rVV10's mean errors by pass marks that we fixed beforehand. Its measurements are mostly of small molecules, and its desorptions mostly of weakly bound ones, near 200 K. The 55 free-energy barriers to desorption from metals were 22% off, mostly too high, which passes, but is no better than guessing one value for all (rev-vdW-DF2 was 30% off, mostly too low, and misses). Without Au and Ag r²SCAN+rVV10's error is 32%, which would miss. The 31 on bare oxides and graphite were 18% off, which passes (rev-vdW-DF2 was 29% off, and misses). The 20 prefactors of desorption were 1.5 decades off, mostly too high, which only just passes, but is no better than guessing one value for all. The 16 free-energy barriers to a first reaction on metals were 26% off, mostly too low, which misses (rev-vdW-DF2 was 26% off, mostly too low, and misses). The 14 free-energy barriers to a layer's decomposition on metals were 51% off, mostly too high, which misses, and is no better than guessing one value for all (rev-vdW-DF2 was 50% off, and misses). The worst was four times too high, in a perfect layer that left its fragments no free site, and 3 more layers gave no value. The 10 chances that a precursor reacts at a collision were 4.2 decades off, too high in 8, which misses, and is no better than guessing one value for all (rev-vdW-DF2 was 4.0 decades off, too high in 8, and misses). About half of those references are our estimates from the dose that saturates a face, whereas the calculation is for its best site. The 12 chances that H₂ or CH₄ reacts at a collision with a metal were 1.6 decades off, too high in 12, which passes (rev-vdW-DF2 was 1.0 decades off, too high in 10, and passes). The 43 full layers' densities were 27% off, which misses. On metals the outcome was right for 42 of 43 molecules that react on heating, and 18 of 27 that leave whole, which misses. Another 5 of its slowest cases hadn't ended. No rate was checked for a precursor of Mo, Ru or Hf, on a native oxide, or for any precursor on a layer. The SiO₂ slab isn't in its lowest form. The values here count from the slab as it was prepared, unless they say otherwise.", "definitions": "Energies are electronic ones, in eV, with no zero-point term. A binding energy, a top and a reaction energy count from the surface and the molecule apart, and are negative where they lie lower. A reaction's top is its highest saddle, or what stands in for one, and its products may lie higher still. Its barrier is that top above the whole molecule's bound state, as it's given. No barrier was searched between that state and the gas or a path's start, so the desorption barrier is taken as the binding's size. A reaction's values are those of the site where its path was followed, and its product may lie lower at another. A table of the fastest reaction's rates takes each method's own fastest at each temperature. But on a layer each reaction's way in from the gas was followed too, and gives the top where it's the harder step. A layer's loss counts from the intact layer, with any co-reactant apart. It's that of one of the better-held molecules, so a weaker one may go sooner, and the last ones later. A method that has no value for it is given r²SCAN+rVV10's in the fates. Those and the uptakes are a freshly dosed layer's, before any co-reactant. A star marks what is bound to the surface, and ·H a molecule or ligand that has taken up a hydrogen.", "rates": {"about": "Rates are by transition-state theory, from each named method's energies on r²SCAN+rVV10's structures, with a value for each temperature. The spread is the range of the methods' logarithms. rev-vdW-DF2 and optB88-vdW are close kin, so their agreement shows little. Gases are ideal, with their translation, rigid rotation, symmetry number and spin. Calculated vibrations are r²SCAN+rVV10's harmonic ones, of the whole molecule and of the surface's light atoms that it engages. A small imaginary one counts as real, and any under 50 cm⁻¹ is raised to that. Estimated vibrations come from a rule of ours, which turns a gas's rigid motions into soft vibrations and is fitted to calculated ones, so their prefactors are only typical ones. On 919 calculated states, most of them outside that fit, it misses the free energy's thermal part by 12% on average (about 13-fold in a rate at 280 °C), and by far more with bulky ligands, so it's shifted to match a like calculated state where there is one. For a bulky precursor that is bonded or reacting on an insulator's layer, that shift instead comes from fits of ours to how tightly its structure is held, made on about 4,000 calculated states. With each face left out in turn, they miss those states' thermal part by 5% on average (about threefold in a rate at 250 °C). They're less sure in the most crowded states, and at a top that is no saddle. On a conductor's layer the same fits are used, and are less sure, since they were made on insulators. They're corrected there by half of their mean miss on the clean face, for that precursor or else for others. Every site is taken to cover 0.2 nm², to match the calculated one, to ignore its neighbours and to trap each molecule that strikes it while it's empty. Desorption follows from that by detailed balance. “At once” marks a constant over kT/h, about 10¹³ s⁻¹, where this theory fails and no spread is given. A reaction's rate is how fast an unreacted site is converted for good, if that were its only reaction. A product can fall back until its by-product leaves, or until a further step uses it up, which is assumed to take a second. Only the time that a site spends unreacted is counted, so a rate can exceed that step's. A layer's group that leaves as a molecule counts as lost only once it's in the gas. An H atom that splits off an arriving molecule on a metal is assumed not to return. The rate includes the wait for a molecule, so it can't exceed the collisions, and methods that all reach that limit may still differ on the barrier. Tunnelling, other conformers and a weakly bound molecule's free gliding are left out, so the spread isn't the whole error. These are single steps on an ideal face, and not rates of growth.", "celsius": [150, 250, 350], "pressures_Pa": {"precursor": 10, "inhibitor": 100, "co-reactant": 100}}, "surfaces": {"Cu(111)": {"is": "bare Cu(111)", "work_function_eV": {"r²SCAN+rVV10": 4.93}}, "SiO₂": {"is": "amorphous SiO₂ with 4.1 OH per nm²", "note": "This is one patch of 1.5 nm² of one glass, whose sites differ from each other and from other patches'. It has strained small rings, and hollows about 5 Å deep.", "slab's_band_edges_from_the_vacuum_eV": {"r²SCAN+rVV10": {"highest_filled": -8.15, "lowest_empty": -1.93}, "HSE06-D3(BJ)": {"highest_filled": -9.09, "lowest_empty": -1.75}}}}, "precursor_on_the_clean_surfaces": {"Cu(111)": {"cell": "0.88 nm², 64 atoms before the gas, 4×4 k-points and 510 eV", "whole_molecule": {"held_by": "2 bonds between its Hf and the face's Cu and 4 bonds between its Cl and the face's Cu", "shortest_distances_Å": {"its Hf to the face's Cu": 2.65, "its Cl to the face's Cu": 2.46}, "its_most_stretched_bond": "Hf–Cl, by 10%", "bader_charge_of_the_bound_molecule_e": -0.16, "binding_energy_eV": {"r²SCAN+rVV10": -1.17, "rev-vdW-DF2": -0.66, "optB88-vdW": -0.73, "spread": "0.51 eV (44%)"}, "vibrations": "calculated", "desorption": {"log10_prefactor_per_second_at_250_C": 17.7, "log10_rate_constant_per_second": {"r²SCAN+rVV10": [5.0, 7.5, 9.1], "rev-vdW-DF2": [11.0, 12.3, "at once"], "optB88-vdW": [10.2, 11.7, 12.6], "spread": [6.0, 4.8, null]}}}, "fastest_reaction_by_r²SCAN+rVV10_at_250_C": {"equation": "HfCpCl₃ → Hf(C₅H₅)Cl₂* + Cl*", "doubts": ["Some of these results are doubtful; see the notes after them."], "sort": "scission of its Hf–Cl bond", "lengths_at_its_top_Å": {"Hf–Cl, parting": 2.96}, "bader_charge_of_the_gas's_atoms_at_its_end_e": -0.2, "reaction_energy_eV": {"r²SCAN+rVV10": -1.33, "rev-vdW-DF2": -0.76, "optB88-vdW": -0.83, "spread": "0.57 eV (43%)"}, "vibrations": "calculated", "log10_prefactor_per_second_at_250_C": 12.6, "notes_on_the_results": {"doubts": ["By r²SCAN+rVV10 at 250 °C its product mostly falls back, so its rate rests on the assumed further step, and would be higher if that is quicker, as when its parts move apart on the metal or one of them desorbs."]}}, "other_reactions": [{"equation": "HfCpCl₃ → HfCl₃* + C₅H₅*", "r²SCAN+rVV10": {"reaction_energy_eV": -1.06}, "notes_on_the_results": {"doubts": ["At 250 °C its product mostly falls back."]}}]}, "SiO₂": {"cell": "1.45 nm², 101 atoms before the gas, 1×1 k-points and 540 eV", "whole_molecule": {"held_by": "2 bonds between its Hf and the face's O and 3 hydrogen bonds between its Cl and the face's H", "shortest_distances_Å": {"its Hf to the face's O": 2.35, "its Cl to the face's H": 2.23}, "its_most_stretched_bond": "Hf–Cl, by 6%", "bader_charge_of_the_bound_molecule_e": -0.01, "binding_energy_eV": {"r²SCAN+rVV10": -1.14, "rev-vdW-DF2": -0.85, "optB88-vdW": -1.12, "HSE06-D3(BJ)": -1.18, "ωB97M-V": -1.29, "spread": "0.44 eV (39%)"}, "vibrations": "calculated", "desorption": {"log10_prefactor_per_second_at_250_C": 19.0, "log10_rate_constant_per_second": {"r²SCAN+rVV10": [6.9, 9.2, 10.8], "rev-vdW-DF2": [10.3, 12.0, "at once"], "optB88-vdW": [7.1, 9.4, 10.9], "HSE06-D3(BJ)": [6.4, 8.8, 10.5], "ωB97M-V": [5.1, 7.8, 9.6], "spread": [5.2, 4.2, null]}}}, "fastest_reaction_by_r²SCAN+rVV10_at_250_C": {"equation": "O–H* + HfCpCl₃ → O–Hf(C₅H₅)Cl₂* + HCl", "doubts": ["Some of these results are doubtful; see the notes after them."], "sort": "exchange of its Cl with the face's O–H", "lengths_at_its_top_Å": {"O–H, parting": 1.41, "H–Cl, forming": 1.41, "Hf–O, forming": 2.04}, "reaction_energy_with_the_by_product_in_the_gas_eV": {"r²SCAN+rVV10": -0.43, "rev-vdW-DF2": -0.41, "optB88-vdW": -0.58, "HSE06-D3(BJ)": -0.58, "ωB97M-V": -0.48, "spread": "0.17 eV (40%)"}, "desorption_barrier_of_the_by_product_eV": {"r²SCAN+rVV10": 0.35, "rev-vdW-DF2": 0.31, "optB88-vdW": 0.39, "HSE06-D3(BJ)": 0.37, "ωB97M-V": 0.34, "spread": "0.08 eV (23%)"}, "vibrations": "calculated", "log10_prefactor_per_second_at_250_C": 12.6, "notes_on_the_results": {"doubts": ["Another proposed path, which might be lower, came to nothing in DFT.", "A path with a saddle 0.38 eV lower was passed over, for its poorer product or its other stages."]}}, "other_reactions": [{"equation": "O–H* + HfCpCl₃ → O–HfCl₃* + CpH", "r²SCAN+rVV10": {"reaction_energy_with_the_by_product_in_the_gas_eV": -0.46}, "notes_on_the_results": {"doubts": ["A neighbouring proton served, and at the path's end its group hasn't got the reacting group's own in return."]}}]}}, "inhibitor_on_the_clean_surfaces": {"Cu(111)": {"cell": "0.88 nm², 64 atoms before the gas, 4×4 k-points and 540 eV", "whole_molecule": {"held_by": "1 bond between its O and the face's Cu", "shortest_distances_Å": {"its O to the face's Cu": 2.08}, "bader_charge_of_the_bound_molecule_e": -0.03, "binding_energy_eV": {"r²SCAN+rVV10": -0.67, "rev-vdW-DF2": -0.47, "optB88-vdW": -0.52, "spread": "0.20 eV (30%)"}, "vibrations": "calculated", "desorption": {"log10_prefactor_per_second_at_250_C": 16.1, "log10_rate_constant_per_second": {"r²SCAN+rVV10": [9.0, 10.4, 11.3], "rev-vdW-DF2": [11.4, 12.3, 12.9], "optB88-vdW": [10.8, 11.8, 12.5], "spread": [2.4, 1.9, 1.6]}}}, "fastest_reaction_by_r²SCAN+rVV10_at_250_C": {"equation": "AcOH → OAc* + H*, by O–H scission", "doubts": ["Some of these results are doubtful; see the notes after them."], "sort": "scission of its O–H bond", "lengths_at_its_top_Å": {"O–H, parting": 1.51}, "bader_charge_of_the_gas's_atoms_at_its_end_e": -0.95, "reaction_energy_eV": {"r²SCAN+rVV10": -1.16, "rev-vdW-DF2": -0.72, "optB88-vdW": -0.79, "spread": "0.44 eV (38%)"}, "vibrations": "calculated", "log10_prefactor_per_second_at_250_C": 13.1, "notes_on_the_results": {"doubts": ["By r²SCAN+rVV10 at 250 °C its H could return within a second, so its rate holds only if that H is carried off."]}}, "other_reactions": [{"equation": "AcOH → C₂H₃O₂* + H*, by C–H scission", "r²SCAN+rVV10": {"reaction_energy_eV": -0.23}}]}, "SiO₂": {"cell": "1.45 nm², 101 atoms before the gas, 1×1 k-points and 540 eV", "whole_molecule": {"held_by": "2 hydrogen bonds between its O and the face's H and 1 hydrogen bond between its H and the face's O", "shortest_distances_Å": {"its O to the face's H": 1.74, "its H to the face's O": 1.82}, "bader_charge_of_the_bound_molecule_e": 0.03, "binding_energy_eV": {"r²SCAN+rVV10": -1.1, "rev-vdW-DF2": -1.05, "optB88-vdW": -1.18, "HSE06-D3(BJ)": -1.12, "ωB97M-V": -1.06, "spread": "0.13 eV (12%)"}, "vibrations": "calculated", "desorption": {"log10_prefactor_per_second_at_250_C": 17.8, "log10_rate_constant_per_second": {"r²SCAN+rVV10": [5.9, 8.2, 9.7], "rev-vdW-DF2": [6.5, 8.7, 10.1], "optB88-vdW": [4.9, 7.4, 9.0], "HSE06-D3(BJ)": [5.7, 8.0, 9.6], "ωB97M-V": [6.4, 8.6, 10.0], "spread": [1.6, 1.3, 1.1]}}}, "fastest_reaction_by_r²SCAN+rVV10_at_250_C": {"equation": "OH* + AcOH → OAc* + H₂O", "sort": "condensation of its O–H with the face's O–H group", "lengths_at_its_top_Å": {"O–H, parting": 1.17, "Si–O, parting": 1.78, "H–O, forming": 1.22, "Si–O, forming": 1.84}, "reaction_energy_with_the_by_product_in_the_gas_eV": {"r²SCAN+rVV10": 0.02, "rev-vdW-DF2": 0.08, "optB88-vdW": -0.01, "HSE06-D3(BJ)": 0.03, "ωB97M-V": -0.02, "spread": "0.10 eV"}, "the_same_with_the_product_settled_to_a_lower_form_which_the_rates_do_not_use_eV": {"r²SCAN+rVV10": -0.14, "rev-vdW-DF2": -0.14, "optB88-vdW": -0.2, "HSE06-D3(BJ)": -0.17, "ωB97M-V": -0.16, "spread": "0.06 eV (43%)"}, "desorption_barrier_of_the_by_product_eV": {"r²SCAN+rVV10": 0.55, "rev-vdW-DF2": 0.53, "optB88-vdW": 0.59, "HSE06-D3(BJ)": 0.54, "ωB97M-V": 0.48, "spread": "0.11 eV (20%)"}, "vibrations": "calculated", "log10_prefactor_per_second_at_250_C": 12.2}, "other_reactions": [{"equation": "AcOH → OAc* + H*, by O–H scission, opening one of the face's Si–O bonds", "doubts": ["Its top is the highest structure on the lowest way through all that DFT's search calculated, and may be no true saddle.", "Some of these results are doubtful; see the notes after them."], "r²SCAN+rVV10": {"reaction_energy_eV": -0.92}, "notes_on_the_results": {"doubts": ["At 250 °C its product mostly falls back.", "Its top has no imaginary vibration among the atoms that were moved, so it's very flat, or needs more of the face to move."]}}]}}, "inhibitor_layers": {"Cu(111)": {"form": "a layer of C₂H₃O₂ from AcOH, held by O–Cu bonds (AcOH → C₂H₃O₂* + ½ H₂)", "molecules_in_the_cell": 10, "molecules_per_nm2": 6.7, "height_Å": 4.5, "bonds_to_the_face": {"O–Cu": {"for_each_molecule": 2.2, "mean_Å": 2.01}}, "share_of_the_face_hidden_from_above": 0.97, "widest_opening_from_above_Å": 0.6, "widest_opening_with_one_missing_Å": 2.1, "energy_of_adding_the_first_eV": {"r²SCAN+rVV10": -0.81, "rev-vdW-DF2": -0.52, "optB88-vdW": -0.62, "spread": "0.29 eV (36%)"}, "loss_by_heat": {"equation": "C₂H₃O₂* → C₂H₃O* + O*", "doubts": ["An acid's layer on a metal may also decompose by C–H scission, which wasn't searched, and so may go far sooner than this.", "Some of these results are doubtful; see the notes after them."], "reaction_energy_eV": {"r²SCAN+rVV10": 2.23, "rev-vdW-DF2": 2.28, "optB88-vdW": 2.32, "spread": "0.09 eV (4%)"}, "vibrations": "calculated and estimated", "log10_rate_of_crossing_its_top_per_molecule_per_second": {"r²SCAN+rVV10": [-14.0, -8.8, -5.3], "rev-vdW-DF2": [-14.0, -8.8, -5.3], "optB88-vdW": [-14.5, -9.2, -5.6], "spread": [0.5, 0.4, 0.3]}, "notes_on_the_results": {"doubts": ["By r²SCAN+rVV10 at 250 °C its product mostly falls back, so its rate of crossing is an upper limit on its decomposing by this path.", "In C₂H₃O₂* → C₂H₃O* + O* nothing was followed to the gas. Its products lie where the path ended, which may be far above their lowest places. So the molecule may decompose nearly as fast as it crosses that top.", "At the top of C₂H₃O₂* → CH₃* + CO₂ one of the face's Cu atoms is pulled 3.0 Å out of it. The top's energy includes that, so it isn't the reaction's on a flat face."]}}, "loss_by_H₂O": {"equation": "C₂H₃O₂* + H₂O → AcOH + OH*", "doubts": ["Some of these results are doubtful; see the notes after them."], "reaction_energy_with_the_by_product_in_the_gas_eV": {"r²SCAN+rVV10": 0.68, "rev-vdW-DF2": 0.58, "optB88-vdW": 0.72, "spread": "0.14 eV (21%)"}, "vibrations": "calculated", "log10_rate_per_molecule_per_second": {"r²SCAN+rVV10": [-0.4, 0.9, 1.3], "rev-vdW-DF2": [-1.0, -0.6, -0.3], "optB88-vdW": [-1.1, -0.4, -0.1], "spread": [0.7, 1.5, 1.6]}, "notes_on_the_results": {"doubts": ["This is of H₂O's binding. The face has rearranged under the bound molecule, in that 2 of its Cu–O bonds parted. The binding includes that, and no barrier to it was searched for."]}}}, "SiO₂": {"form": "a layer of C₂H₃O₂ from AcOH, held by O–Si bonds, in place of some of the face's OH (AcOH + OH* → C₂H₃O₂* + H₂O)", "molecules_in_the_cell": 5, "molecules_per_nm2": 3.4, "height_Å": 2.2, "bonds_to_the_face": {"O–Si": {"for_each_molecule": 1.0, "mean_Å": 1.65}}, "hydrogen_bonds": {"the face's O–H to its O": {"for_each_molecule": 0.2, "mean_Å": 1.73}}, "share_of_the_face_hidden_from_above": 0.6, "widest_opening_from_above_Å": 4.5, "widest_opening_with_one_missing_Å": 7.0, "face's_protons_left_in_the_cell": {"O–H": 1}, "energy_of_adding_the_first_eV": {"r²SCAN+rVV10": -0.14, "rev-vdW-DF2": -0.14, "optB88-vdW": -0.2, "HSE06-D3(BJ)": -0.17, "ωB97M-V": -0.16, "spread": "0.06 eV (43%)"}, "loss_by_heat": {"equation": "C₂H₃O₂* + H* → AcOH", "doubts": ["Some of these results are doubtful; see the notes after them."], "reaction_energy_with_the_by_product_in_the_gas_eV": {"r²SCAN+rVV10": 1.58, "rev-vdW-DF2": 1.35, "optB88-vdW": 1.54, "HSE06-D3(BJ)": 1.57, "ωB97M-V": 1.6, "spread": "0.25 eV (16%)"}, "vibrations": "calculated", "log10_rate_per_molecule_per_second": {"r²SCAN+rVV10": [0.2, 3.3, 5.2], "rev-vdW-DF2": [2.6, 4.8, 6.3], "optB88-vdW": [0.8, 3.9, 5.8], "HSE06-D3(BJ)": [0.0, 2.8, 4.6], "ωB97M-V": [0.0, 3.3, 5.2], "spread": [2.6, 2.0, 1.7]}, "notes_on_the_results": {"doubts": ["The step C₂H₃O₂* + H* → AcOH uses up a cell's 1 remaining acidic H, so by itself it can take at most 1 of its 5 molecules, and only thins the layer.", "The layer is crowded, in that its weakest molecule gains 0.3 eV less than a lone one in r²SCAN+rVV10. Any one molecule's loss can relieve that, so a fast loss may only thin the layer."]}}, "loss_by_H₂O": {"equation": "C₂H₃O₂* + H₂O → AcOH + OH*", "doubts": ["Some of these results are doubtful; see the notes after them."], "reaction_energy_with_the_by_product_in_the_gas_eV": {"r²SCAN+rVV10": 0.1, "rev-vdW-DF2": 0.1, "optB88-vdW": 0.23, "HSE06-D3(BJ)": 0.15, "ωB97M-V": 0.18, "spread": "0.13 eV (130%)"}, "vibrations": "calculated", "log10_rate_per_molecule_per_second": {"r²SCAN+rVV10": [2.2, 2.0, 1.9], "rev-vdW-DF2": [1.5, 1.4, 1.3], "optB88-vdW": [1.3, 1.3, 1.2], "HSE06-D3(BJ)": [0.7, 0.7, 0.8], "ωB97M-V": [-0.1, 0.1, 0.3], "spread": [2.3, 1.9, 1.6]}, "notes_on_the_results": {"doubts": ["One of its bonds parts where no saddle was located, so its saddle is that of another stage.", "The layer is crowded, in that its weakest molecule gains 0.3 eV less than a lone one in r²SCAN+rVV10. Any one molecule's loss can relieve that, so a fast loss may only thin the layer."]}}}}, "precursor_on_a_full_layer": {"Cu(111)": {"cell": "1.48 nm², with 178 atoms in the slab and its layer, 2×2 k-points and a cutoff of 540 eV", "not_searched": ["The products of scission of its Hf–C₅H₅ bond didn't keep their bonds as DFT relaxed them."], "whole_molecule": {"held_by": "no bond or hydrogen bond, going by distances", "shortest_distances_Å": {"its Cl to an inhibitor's H": 2.97}, "height_of_its_Hf_above_the_undisturbed_layer's_highest_heavy_atom_Å": 3.9, "bader_charge_of_the_bound_molecule_e": 0.01, "binding_energy_eV": {"r²SCAN+rVV10": -0.43, "rev-vdW-DF2": -0.37, "optB88-vdW": -0.55, "spread": "0.18 eV (42%)"}, "vibrations": "estimated", "desorption": {"log10_rate_constant_per_second": {"r²SCAN+rVV10": ["at once", "at once", "at once"], "rev-vdW-DF2": ["at once", "at once", "at once"], "optB88-vdW": [12.5, "at once", "at once"]}}}, "fastest_reaction_by_r²SCAN+rVV10_at_250_C": {"equation": "[C₂H₃O₂]* + HfCpCl₃ → Cl* + [C₂H₃O₂]Hf(C₅H₅)Cl₂*, where the inhibitor's group is in square brackets", "doubts": ["Some of these results are doubtful; see the notes after them."], "sort": "an attack at the O that anchors the inhibitor, with a ligand going to the face's Cu", "lengths_at_its_top_Å": {"Hf–Cl, parting": 3.05, "Hf–O, forming": 2.12}, "reaction_energy_eV": {"r²SCAN+rVV10": -1.06, "rev-vdW-DF2": -0.65, "optB88-vdW": -0.88, "spread": "0.41 eV (39%)"}, "vibrations": "estimated", "log10_prefactor_per_second_at_250_C": 11.4, "notes_on_the_results": {"doubts": ["By r²SCAN+rVV10 at 250 °C its product mostly falls back, so its rate rests on the assumed further step, and would be higher if that is quicker."]}}, "other_reactions": [{"equation": "HfCpCl₃ → Hf(C₅H₅)Cl₂* + Cl*", "doubts": ["Some of these results are doubtful; see the notes after them."], "r²SCAN+rVV10": {"reaction_energy_eV": -0.94}, "notes_on_the_results": {"doubts": ["Its saddle wasn't followed down to the reactants and the products.", "The search moved inhibitors by up to 2.9 Å across the face, and the energies include that. No barrier to those moves was calculated, so the layer may block more than this shows."]}}]}}, "precursor_on_a_layer_with_one_molecule_missing": {"Cu(111)": {"cell": "1.48 nm², with 171 atoms in the slab and its layer, 2×2 k-points and a cutoff of 540 eV", "not_searched": ["The products of scission of its Hf–C₅H₅ bond didn't keep their bonds as DFT relaxed them.", "The products of an attack at the O that anchors the inhibitor, with a ligand going to the face's Cu didn't keep their bonds as DFT relaxed them."], "whole_molecule": {"held_by": "no bond or hydrogen bond, going by distances", "shortest_distances_Å": {"its H to an inhibitor's H": 2.25}, "height_of_its_Hf_above_the_undisturbed_layer's_highest_heavy_atom_Å": 2.5, "bader_charge_of_the_bound_molecule_e": 0.01, "binding_energy_eV": {"r²SCAN+rVV10": -0.5, "rev-vdW-DF2": -0.39, "optB88-vdW": -0.63, "spread": "0.24 eV (48%)"}, "vibrations": "estimated", "desorption": {"log10_rate_constant_per_second": {"r²SCAN+rVV10": ["at once", "at once", "at once"], "rev-vdW-DF2": ["at once", "at once", "at once"], "optB88-vdW": [11.6, 12.8, "at once"]}}}}, "SiO₂": {"note": "These take the layer as given, though r²SCAN+rVV10 doesn't show it to stay at 150 or 250 or 350 °C.", "cell": "1.45 nm², with 121 atoms in the slab and its layer, 1×1 k-points and a cutoff of 540 eV", "whole_molecule": {"held_by": "bonding of its Hf to an inhibitor's O and hydrogen bonding of its Cl to the face's H", "shortest_distances_Å": {"its Cl to the face's H": 2.3, "its Hf to an inhibitor's O": 2.23}, "height_of_its_Hf_above_the_undisturbed_layer's_highest_heavy_atom_Å": 0.6, "bader_charge_of_the_bound_molecule_e": -0.02, "binding_energy_eV": {"r²SCAN+rVV10": -0.94, "rev-vdW-DF2": -0.78, "optB88-vdW": -1.02, "HSE06-D3(BJ)": -0.96}, "vibrations": "estimated", "desorption": {"log10_prefactor_per_second_at_250_C": 18.4, "log10_rate_constant_per_second": {"r²SCAN+rVV10": [8.5, 10.4, 11.7], "rev-vdW-DF2": [10.4, 12.0, 13.0], "optB88-vdW": [7.6, 9.7, 11.1], "HSE06-D3(BJ)": [8.3, 10.2, 11.5], "ωB97M-V": [7.5, 9.6, 11.0], "spread": [2.9, 2.4, 2.0]}}}, "fastest_reaction_by_r²SCAN+rVV10_at_250_C": {"equation": "O–H* + HfCpCl₃ → O–Hf(C₅H₅)Cl₂* + HCl", "sort": "exchange of its Cl with the face's O–H", "lengths_at_its_top_Å": {"O–H, parting": 2.13, "H–Cl, forming": 1.3, "Hf–O, forming": 2.03}, "desorption_barrier_of_the_by_product_eV": {"r²SCAN+rVV10": 0.35, "rev-vdW-DF2": 0.33, "optB88-vdW": 0.36, "HSE06-D3(BJ)": 0.38, "ωB97M-V": 0.29, "spread": "0.09 eV (26%)"}, "vibrations": "calculated and estimated", "log10_prefactor_per_second_at_250_C": 13.7}, "other_reactions": [{"equation": "O–H* + HfCpCl₃ → O–HfCl₃* + CpH"}, {"equation": "[C₂H₃O₂]* + HfCpCl₃ → Cl* + [C₂H₃O₂]Hf(C₅H₅)Cl₂, where the inhibitor's group is in square brackets", "doubts": ["Some of these results are doubtful; see the notes after them."], "notes_on_the_results": {"doubts": ["Its saddle wasn't followed down to the reactants and the products."]}}]}}, "comparison": {"about": "These are calculated steps on ideal slabs, and no forecast of whether or where a film grows, even where the methods agree. A rule that we built on such steps called 22 of 50 published cases of selective deposition rightly (44%), where always saying “no selectivity” gets 25. What follows comes from the same states as the rates above. The precursor's uptake is how often an empty site gains it for at least a second. Where the bound molecule stays that long, every collision is assumed to count, less any that a calculated saddle before that state turns back. Otherwise it's the collisions times the chance of its likeliest reaction that leaves its central atom there. It has a range where a product can fall back or carry that atom off, or where the whole molecule, if it ignored its neighbours, would fill most sites but leaves within a second, as the further step that uses that state up takes a second or no time. Where r²SCAN+rVV10 has a by-product leave within that second, its calculated exit is the further step, and gives no range. By our own criterion the inhibitor stays where a lone molecule takes the layer's form within 100 s at 100 Pa, and then can't return to the gas within a second. A form that loses an H to a metal, or an acidic one to a bare metallic nitride's N or a metal's adsorbed O (whose hop to the metal is assumed), stays instead unless it's over 0.2 eV uphill in free energy, with that H adsorbed or gone as H₂ at 0.1 Pa, and always where we lack the H's energy. The layer is then taken to be complete, unless heat removes one of its molecules, or takes one over the top of a scission on a metal (other than a β hydrogen's), within a second, which may only thin it, and the precursor then has no rate. Nor has it where a form that wouldn't last crosses such a top, or loses one of two fragments other than H, sooner than it returns to the gas. Otherwise, where no form stays the surface is taken to be clean, though a few molecules may still break there, and where only another form does, whose layer wasn't calculated, the precursor has no rate. A layer is full by our own cut-off on what a further molecule gains, and a missing molecule's site is as it was before the inhibitor came. Further bonds, cross-links and reactions of a molecule's leftover ligands are left out, and only a few sorts of loss were searched. A form that has given off a by-product is assumed not to return, though on a hydroxylated oxide it might, by taking a neighbouring OH's proton.", "the_inhibitor's_fate": {"Cu(111)": {"note": "These leave out a possible way of decomposing, which wasn't searched.", "r²SCAN+rVV10": ["stays", "stays", "stays"], "rev-vdW-DF2": ["stays", "stays", "stays but may not fill its layer"], "optB88-vdW": ["stays", "stays", "stays"]}, "SiO₂": {"r²SCAN+rVV10": ["is thinned by heat", "is thinned by heat", "is thinned by heat"], "rev-vdW-DF2": ["is thinned by heat", "is thinned by heat", "is thinned by heat"], "optB88-vdW": ["is thinned by heat", "is thinned by heat", "is thinned by heat"], "HSE06-D3(BJ)": ["stays", "is thinned by heat", "is thinned by heat"], "ωB97M-V": ["is thinned by heat", "is thinned by heat", "is thinned by heat"]}}, "log10_of_the_precursor's_uptake_on_Cu(111)_over_that_on_SiO₂": {"without the inhibitor": {"r²SCAN+rVV10": ["-1.7 to 1.2", "-3.5 to 2.2", "-4.8 to 2.8"], "rev-vdW-DF2": ["-7.4 to 2.1", "-8.1 to 2.4", "-8.6 to 2.3"], "optB88-vdW": ["-8.7 to 0.1", "-9.6 to 0.7", "-9.9 to 1.0"], "spread": [7.0, 6.1, 5.1]}}, "at_250_C": {"the inhibitor": "By r²SCAN+rVV10, on Cu(111) the inhibitor stays, and on SiO₂ it is thinned by heat. On Cu(111) the layer's form lasts only if the H that it loses is carried off. On Cu(111) H₂O removes a better-held molecule of the layer in about 10^-1 s (C₂H₃O₂* + H₂O → AcOH + OH*, +0.7 eV). What that leaves can differ from the calculated gap. On Cu(111) the layer may decompose far sooner than calculated, by a scission that wasn't searched. On SiO₂ heat removes a better-held molecule of the layer in about 10^-3 s (C₂H₃O₂* + H* → AcOH, +1.6 eV), but that uses up the acidic H, and so only thins it. What that leaves can differ from the calculated gap. On SiO₂ H₂O removes a better-held molecule of the layer in very roughly 10^-2 s (C₂H₃O₂* + H₂O → AcOH + OH*, +0.1 eV). What that leaves can differ from the calculated gap.", "without the inhibitor": "By r²SCAN+rVV10, on Cu(111) the precursor is taken up by reacting (HfCpCl₃ → Hf(C₅H₅)Cl₂* + Cl*), at about 10^-2 s⁻¹, or at about 10^4 s⁻¹ if that product, which can fall back, is used up at once. On SiO₂ the precursor is taken up by reacting (O–H* + HfCpCl₃ → O–Hf(C₅H₅)Cl₂* + HCl), at about 10^2 s⁻¹. On SiO₂ that reaction may have an easier way than the one that is given, so the rate may be too low. Its calculated uptake is left undecided between the two by all 3 methods."}}}